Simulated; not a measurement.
{"formula": "C22H36N4O12", "space_group": "P-1", "property": "spin–orbit splittings at the band edges", "method": {"name": "r²SCAN with spin–orbit coupling", "program": "dft", "known_error": "In our tests on 11 semiconductors with no atom heavier than tellurium, r²SCAN's split-off energies were typically 5% under the measured ones (in Carrier and Wei, arXiv:cond-mat/0403409), while its gaps are usually too narrow, and its spin splittings have had only one test against measurement (Sakano et al., arXiv:1205.3005)."}, "notes": ["The bands, and so the gap, were made self-consistent with spin–orbit coupling, with no atom moved.", "The crystal has an inversion, which with time reversal keeps every level twofold, so no band's spins are split.", "Coordinates of k are in the reciprocal axes of the conventional cell.", "The remaining notes are on the crystal's structure and ground state.", "In a crystal of molecules, the gap in r²SCAN+rVV10 was typically 35 to 45% narrower than by G₀W₀ in our tests."], "structure": {"cell": {"a": 6.67, "b": 8.684, "c": 11.016, "alpha": 102.12, "beta": 90.93, "gamma": 92.61}, "sites": [["C", "2i", 0.0017, 0.3184, 0.1277], ["C", "2i", 0.075, 0.4998, 0.5407], ["C", "2i", 0.0961, 0.5311, 0.875], ["C", "2i", 0.0921, 0.0669, 0.6421], ["C", "2i", 0.1518, 0.3091, 0.207], ["C", "2i", 0.2441, 0.6195, 0.5569], ["C", "2i", 0.2447, 0.1585, 0.2151], ["C", "2i", 0.2844, 0.0822, 0.8382], ["C", "2i", 0.4241, 0.1902, 0.9316], ["C", "2i", 0.4271, 0.1968, 0.672], ["C", "2i", 0.4317, 0.6962, 0.236], ["H", "2i", 0.0449, 0.9543, 0.3104], ["H", "2i", 0.0563, 0.7873, 0.937], ["H", "2i", 0.0597, 0.1354, 0.5724], ["H", "2i", 0.0733, 0.4149, 0.6001], ["H", "2i", 0.1434, 0.0578, 0.881], ["H", "2i", 0.1563, 0.9559, 0.5995], ["H", "2i", 0.1664, 0.2692, 0.7718], ["H", "2i", 0.2086, 0.4144, 0.2717], ["H", "2i", 0.2903, 0.6762, 0.2792], ["H", "2i", 0.3075, 0.6819, 0.0591], ["H", "2i", 0.3054, 0.869, 0.15], ["H", "2i", 0.3527, 0.9714, 0.7982], ["H", "2i", 0.3536, 0.2998, 0.9712], ["H", "2i", 0.389, 0.2541, 0.5962], ["H", "2i", 0.4652, 0.1314, 1.0059], ["H", "2i", 0.4889, 0.6895, 0.6539], ["H", "2i", 0.4925, 0.0843, 0.6334], ["H", "2i", 0.4978, 0.5833, 0.2005], ["O", "2i", 0.0249, 0.406, 0.804], ["O", "2i", 0.1887, 0.0343, 0.1382], ["O", "2i", 0.2465, 0.5371, 0.9467], ["O", "2i", 0.2522, 0.7284, 0.5023], ["O", "2i", 0.3832, 0.5964, 0.6373], ["O", "2i", 0.3748, 0.1637, 0.3014], ["N", "2i", 0.2384, 0.161, 0.7336], ["N", "2i", 0.3888, 0.7673, 0.1276]], "relaxed_in": "r²SCAN+rVV10", "starting_structure": "a measured one from the Crystallography Open Database"}, "values": {"r²SCAN_gap_without_the_coupling_eV": 2.98, "r²SCAN_gap_with_the_coupling_eV": 2.98, "valence_top_at": "zone-boundary point k = (0.5, −0.5, 0.5)", "conduction_bottom_at": "zone-boundary point k = (0.5, 0, −0.5)", "valence_spin_splitting_meV": 0, "valence_spin_splitting_coefficient_α_eV_Å": 0, "conduction_spin_splitting_meV": 0, "conduction_spin_splitting_coefficient_α_eV_Å": 0}, "ground_state": {"method": "r²SCAN+rVV10", "program": "dft", "energy_above_hull_meV_per_atom": 164, "magnetic_order": "none"}, "notes_on_the_results": {"notes": ["Without the coupling, neither edge is a threefold level that lies clear of the other bands, so no split-off energy is given."]}, "run_times": {"this_property": ["r²SCAN single point, 2 runs (74 atoms): 10 s (18 k-points) and 13 s (72 k-points) on 16 vCPUs.", "r²SCAN single point with band energies, 3 runs (74 atoms, 18 k-points): from 8 s (bands at 30 k-points) to 27 s (bands at 96 k-points) on 16 vCPUs, summing to 51 s.", "r²SCAN+SOC single point with band energies (74 atoms, 18 k-points, with a search for the band edges over many further k-points): 21 s on 16 vCPUs (AMD EPYC).", "Together these used 25 vCPU-minutes."]}}